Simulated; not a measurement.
{"formula": "CaAgSbTe3", "space_group": "P2_1/m", "property": "point defect", "of": {"defect": "Sb on Ca's site"}, "method": {"name": "r²SCAN+rVV10 supercell at one k-point, searched from several starting structures in PBEsol, corrected for its size, and set against HSE06's band edges", "program": "VASP 6.6.1, with our DFT code for the band edges and the permittivity, and pydefect 0.10.1 for the correction"}, "notes": ["Charges from +3 to −1 were calculated, in a supercell of 48 atoms whose images lie 11.6 Å apart. There, at one mean-value k-point, away from Γ, VASP relaxed 19 defect structures with PBEsol, and then, with r²SCAN+rVV10, the best at each charge that the defect held. A relaxation stops, often at its first step in the second functional, once it is predicted to gain under 4 meV more in the first or 8 meV in the second, and that gain is counted. One that runs out of steps may have up to 50 meV left. The size correction (after Kumagai and Oba) uses a static permittivity of 28 to 100 by axis.", "Only the nearest neighbours are listed, so longer bonds may be left out.", "The remaining notes are on the crystal's structure and ground state.", "r²SCAN+rVV10 puts Cu's and Ag's filled d levels too high, so such a compound's gap is typically 0.6 to 1.1 eV too narrow, and can close.", "With spin–orbit coupling a gap in r²SCAN+rVV10 is usually too narrow, so it needn't be nearer the real one than the gap without."], "caution": "Some of these results are doubtful; see the notes after them.", "structure": {"cell": {"a": 8.771, "b": 4.334, "c": 9.632, "beta": 102}, "sites": [["Ag", "2e", 0.0758, 0.25, 0.0797], ["Ca", "2e", 0.1802, 0.25, 0.7575], ["Sb", "2e", 0.6698, 0.25, 0.6532], ["Te", "2e", 0.0972, 0.25, 0.3831], ["Te", "2e", 0.5792, 0.25, 0.3379], ["Te", "2e", 0.7372, 0.25, 0.9901]], "relaxed_in": "r²SCAN+rVV10", "starting_structure": "a calculated one from the Alexandria database"}, "values": {"host_band_gap_eV": 1.22, "stable_charges": [1, 0, -1], "transition_levels": [{"charges": "+1/0", "above_valence_band_eV": 0.62, "below_conduction_band_eV": 0.6}, {"charges": "0/-1", "above_valence_band_eV": 0.89, "below_conduction_band_eV": 0.33}], "formation_energy_with_fermi_level_at_valence_band_top_eV": {"+1": -0.28, "0": 0.34, "-1": 1.23}, "formation_energy_with_fermi_level_in_mid_gap_eV": 0.33, "growth_for_these_energies": {"favours_the_defect": "most", "chemical_potentials_from_elements_at_0_K_eV": {"Sb": 0.0, "Ca": -3.64}, "in_equilibrium_with": ["the phases into which the crystal would decompose, in its place", "elemental Sb", "solid CaTe from the Materials Project", "solid Sb₂Te₃ from the Materials Project"]}, "opposite_growth": {"chemical_potentials_from_elements_at_0_K_eV": {"Sb": -0.14, "Ca": -3.74}, "in_equilibrium_with": ["the phases into which the crystal would decompose, in its place", "solid Ag₂Te from the Materials Project", "solid CaTe from the Materials Project", "solid Sb₂Te₃ from the Materials Project", "solid AgSb₆Te₁₀ (structure by analogy)"], "adds_to_formation_energy_eV": 0.05}, "unpaired_electrons": {"+1": 0, "0": 1, "-1": 0}, "capture_of_a_carrier": {"charge_before": 0, "captures": "hole", "zero_phonon_line_eV": 0.62, "relaxation_energy_eV": 0.19, "mean_phonon_energy_meV": 10, "huang_rhys_factor": 18.1, "classical_barrier_to_nonradiative_capture_eV": 0.25, "emission_peak_if_radiative_eV": 0.43, "emission_width_at_300_K_eV": 0.23}}, "ground_state": {"method": "r²SCAN+rVV10", "program": "our DFT code", "energy_above_hull_meV_per_atom": 73, "magnetic_order": "none"}, "notes_on_the_results": {"notes": ["Aligned by the mean electrostatic potential, HSE06's valence-band top lies 0.26 eV below r²SCAN+rVV10's, and its conduction-band bottom 0.06 eV above r²SCAN+rVV10's, whose gap is 0.90 eV with the supercell's settings. These values leave out spin–orbit coupling, which narrows the ground state's gap by 0.22 eV. Unless it is said below, a deep level stays put while those edges move, so its depth changes by that edge's shift.", "At a charge of +1, it has 4 Te at 2.97 to 3.09 Å and 3 Ag at 3.49 to 3.85 Å, where Ca had 7 Te at 3.22 to 3.53 Å and 3 Ag at 3.41 to 3.70 Å (of which 3 Te are now 3.69 to 3.85 Å away), and lies 0.5 Å off the site. At a charge of 0, with one unpaired electron and 51% of the atoms' spin on one Sb, it has 4 Te at 2.95 to 3.14 Å and 1 Ag at 3.37 Å, where Ca had 7 Te at 3.22 to 3.53 Å and 3 Ag at 3.41 to 3.70 Å (of which 2 Ag are now 3.91 Å away and 3 Te are now 3.87 to 4.06 Å away), and lies 0.7 Å off the site. At a charge of −1, it has 3 Ag at 2.74 to 3.20 Å and 2 Te at 2.90 Å, where Ca had 7 Te at 3.22 to 3.53 Å and 3 Ag at 3.41 to 3.70 Å (of which 5 Te are now 3.69 to 4.58 Å away), and lies 1.1 Å off the site.", "These energies put the crystal 73 meV per atom above its competing phases of other formulas, so it is taken as level with them, which narrows the chemical potentials' range or fixes them.", "At a charge of 0 the defect can capture a hole from the valence-band top, which frees 0.62 eV. The atoms then move, by 4.3 amu^½ Å in mass-weighted distance, and give 0.19 eV to phonons, so the emission peaks at 0.43 eV. Of that relaxation, 0.08 eV is the correction for the cell's size, mostly for the ions' polarisation beyond it. The motion and its forces are only those within the cell. By the forces that set off that motion, the phonons' mean energy is 10 meV, and so the Huang–Rhys factor is 18. That makes the band 0.10 eV wide at half its height in the cold, and 0.23 eV at 300 K. The two states' parabolas cross 0.25 eV up, which is the classical barrier to capture without light. Any error in HSE06's gap passes into these energies. Stiff modes rule the phonons' mean energy, so the Huang–Rhys factor is a lower bound. In our tests in GaN, this method's emission peaks were 0.15 to 0.9 eV too low.", "With the Fermi level less than 0.28 eV above the valence-band top its energy is below zero, so it would form until it had pushed the Fermi level back. No growth is in equilibrium with so unstable a crystal. Its own atoms' chemical potentials are on average 0.07 eV higher than those that are used, and one element's may be many times that, which would shift the formation energies, but not the levels."], "on_the_method": {"known_error": "This sort of defect wasn't checked systematically, but donors' levels deeper than 0.1 eV were 0.4 eV from measured ones on average, and anion vacancies' 0.6 eV; formation energies were 0.5 eV off for Schottky and Frenkel pairs, nearly all in halides, and a like calculation of neutral oxygen vacancies was 0.8 eV off."}}, "run_times": {"this_property": ["Our DFT code, r²SCAN single point, 2 runs (12 atoms): 12 s (30 k-points) and 23 s (120 k-points) on 4 vCPUs (AMD EPYC).", "Our DFT code, r²SCAN single point with band energies (12 atoms, 72 k-points, bands at 92 k-points): 21 s on 16 vCPUs (AMD EPYC).", "Our DFT code, r²SCAN single point with band energies, 3 runs (12 atoms): from 26 s (72 k-points, bands at 21 k-points) to 33 s (70 k-points, bands at 4 k-points) on 4 vCPUs, summing to 88 s.", "Our DFT code, HSE06 single point with band energies (12 atoms, 48 k-points, bands at 4 k-points): 3.1 min on 16 vCPUs (AMD EPYC).", "Our DFT code, HSE06 single point (12 atoms, 48 k-points): 1.9 min on 16 vCPUs (AMD EPYC).", "Our DFT code, r²SCAN DFPT Γ-point phonons, permittivity and Born charges with their ground state (12 atoms, 72 k-points, 216-point k-mesh for the density and further k-points of its own for the field's response): 8.4 min on 16 vCPUs (Intel Xeon).", "pydefect, finite-size charge corrections, 21 runs: 2 to 3 s each on 4 vCPUs (Intel Xeon), summing to 48 s.", "Its runs, timed or not, include those on the perfect crystal, and any on an element, but not those behind its hull of competing phases."]}}